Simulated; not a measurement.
{"formula": "CsBiGeS4", "space_group": "P2_1/c", "property": "relaxed structure and ground state", "method": {"name": "r²SCAN", "program": "VASP 6.6.1", "in_general": "The crystal is relaxed with density functional theory in VASP, a plane-wave PAW code, using r²SCAN, a meta-GGA functional, with spin. DFT starts from a learned potential's guess (PET-MAD or PET-OMat) where that lies near the starting structure, and from the starting structure too where the guess goes far. A few collinear magnetic orders are tried wherever a moment survives, and the relaxation keeps the starting symmetry unless such an order lowers it. All this is at 0 K, for perfectly ordered crystals, without zero-point energy, spin–orbit coupling, a Hubbard U or long-range dispersion forces. VASP gives the energies, forces and stresses, and our own optimiser moves the atoms and the cell, with the stress corrected for the finite cutoff.", "caveats": ["Spin–orbit coupling, which is left out, may narrow this gap. In our tests on 266 insulators with bismuth, pooled over methods from PBE and r²SCAN to hybrids and G₀W₀, it took 0.45 eV off the gap in the median, and up to 1.7."]}, "structure": {"cell": {"a": 6.645, "b": 6.979, "c": 19.314, "beta": 111.66}, "sites": [["Cs", "4e", 0.2164, 0.2477, 0.4665], ["Bi", "4e", 0.316, 0.6904, 0.2765], ["Ge", "4e", 0.1228, 0.2246, 0.6627], ["S", "4e", 0.15, 0.1646, 0.7799], ["S", "4e", 0.2235, 0.7468, 0.4066], ["S", "4e", 0.2982, 0.5185, 0.1393], ["S", "4e", 0.3019, 0.0156, 0.1515]], "relaxed_in": "r²SCAN", "starting_structure": "a measured one from the Crystallography Open Database", "before_relaxation": {"space_group": "P2_1/c", "cell": {"a": 6.547, "b": 6.928, "c": 18.888, "beta": 110.17}, "sites": [["Cs", "4e", 0.2272, 0.2452, 0.4649], ["Bi", "4e", 0.3212, 0.6867, 0.2776], ["Ge", "4e", 0.1243, 0.2187, 0.6595], ["S", "4e", 0.1519, 0.1623, 0.779], ["S", "4e", 0.2212, 0.7455, 0.409], ["S", "4e", 0.2991, 0.5276, 0.1351], ["S", "4e", 0.3047, 0.0183, 0.148]]}}, "values": {"volume_Å3_per_atom": 29.73, "density_g_per_cm3": 4.33, "formation_energy_eV_per_atom": -0.777, "cohesive_energy_eV_per_atom": 3.43, "band_gap_eV": 2.27, "least_direct_gap_eV": 2.4, "magnetic_order": "none"}, "measured": ["Measured at 153 K: a = 6.547 Å, b = 6.928 Å, c = 18.888 Å and β = 110.17° (Yao et al., Inorganic Chemistry, 2002; COD 4319065). The relaxed volume is 3.5% larger. In the measured cell, the relaxed fractional coordinates put every atom within 0.11 Å of its measured place."], "notes_on_the_results": {"notes": ["Relaxed CsBiGeS₄: space group P2_1/c, 28 atoms in the primitive cell, 29.73 Å³ per atom, 4.33 g/cm³", "Neighbours: Cs has 8 S at 3.52 to 3.84 Å [1 more S at 4.45 Å]. Bi has 7 S at 2.70 to 3.37 Å. Ge has 4 S (2 at 2.20, 1 at 2.22 and 1 at 2.24 Å) [GeS₄ tetrahedron, angles 102 to 117°]. S1 has 1 Ge at 2.24 Å, 2 Bi at 2.72 and 3.05 Å and 1 Cs at 3.52 Å. S2 has 1 Ge at 2.20 Å, 1 Bi at 2.83 Å (Ge–S–Bi 90°) and 3 Cs (1 at 3.62, 1 at 3.68 and 1 at 3.69 Å). S3 and S4 have 1 Ge at 2.20 to 2.22 Å, 2 Bi (1 at 2.70 to 2.87 and 1 at 3.29 to 3.37 Å) and 2 Cs at 3.64 to 3.84 Å. The shortest Bi–Ge distance is 3.52 Å.", "Formation energy: −0.777 eV per atom, from bcc Cs (space group Im-3m), rhombohedral Bi (space group R-3m), Ge (space group Fd-3m) and orthorhombic S₈ (space group Fddd).", "Magnetism: no moments survive from a start with parallel spins.", "Band gap (r²SCAN): 2.27 eV, indirect, from a point near k = (0.24, 0.17, 0.08) to the zone-boundary point k = (0.5, 0, −1). At their nearest, the two edges' k-points lie 0.30 Å⁻¹ apart. The least direct gap is 2.40 eV, at the zone-boundary point k = (0.5, 0, −1). Spin–orbit coupling, which is left out, may narrow this gap. In our tests on 266 insulators with bismuth, pooled over methods from PBE and r²SCAN to hybrids and G₀W₀, it took 0.45 eV off the gap in the median, and up to 1.7. Here k is in the reciprocal axes of the conventional cell."]}, "run_times": {"this_calculation": ["VASP, r²SCAN single point, 2 runs (28 atoms): 3.3 min (9 k-points, spin-polarised, light settings) and 5.6 min (32 k-points) on 16 vCPUs (AMD EPYC).", "The learned potential PET-OMat, finite-difference Hessian to precondition DFT's relaxation (28 atoms): 10 s on 4 vCPUs (Intel Xeon).", "VASP, r²SCAN relaxation (28 atoms, 9 k-points, 4 steps): 6.9 min on 16 vCPUs (AMD EPYC).", "VASP, r²SCAN single point with band energies (28 atoms, 12 k-points, bands at 83 k-points): 26 min on 16 vCPUs (AMD EPYC).", "Together these used 11 vCPU-hours."]}}